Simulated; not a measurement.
{"formula": "SrLa2PtO5", "space_group": "P4/mbm", "property": "point defect", "of": {"defect": "La vacancy"}, "method": {"name": "r²SCAN supercell at one k-point, searched from several starting structures in PBEsol, corrected for its size, and set against HSE06's band edges", "program": "VASP 6.6.1, with our DFT code for the band edges and the permittivity, and pydefect 0.10.1 for the correction"}, "notes": ["Charges from +1 to −3 were calculated, in a supercell of 72 atoms whose images lie 11.3 Å apart. There, at one mean-value k-point, away from Γ, VASP relaxed 32 defect structures with PBEsol, and then, with r²SCAN, the best at each charge that the defect held. A relaxation stops, often at its first step in the second functional, once it is predicted to gain under 4 meV more in the first or 8 meV in the second, and that gain is counted. One that runs out of steps may have up to 50 meV left. The size correction (after Kumagai and Oba) uses a static permittivity taken as 67 to over 200 by axis. In our DFT code's perturbation theory with r²SCAN a polar vibration is imaginary, at 39i cm⁻¹, so the crystal has no static permittivity of its own, and that vibration is taken as real and very soft.", "The band edges are HSE06's, by our DFT code, 3.8 eV apart. Aligned by the mean electrostatic potential, HSE06's valence-band top lies 0.76 eV below r²SCAN's, and its conduction-band bottom 0.20 eV above r²SCAN's, whose gap is 2.87 eV with the supercell's settings. These values leave out spin–orbit coupling, which narrows the ground state's gap by 0.15 eV. Unless it is said below, a deep level stays put while those edges move, so its depth changes by that edge's shift.", "Only the nearest neighbours are listed, so longer bonds may be left out.", "The remaining notes are on the crystal's structure and ground state.", "In our tests on compounds of Rh, Ir, Pd, Pt or Au with oxygen or a halogen, the gap in r²SCAN was typically 30 to 50% narrower than HSE06's, which may itself be too wide.", "With spin–orbit coupling a gap in r²SCAN is usually too narrow, so it needn't be nearer the real one than the gap without."], "caution": "Some of these results are doubtful; see the notes after them.", "values": {"stable_charges": null, "transition_levels": null, "formation_energy_with_fermi_level_at_valence_band_top_eV": null, "formation_energy_with_fermi_level_in_mid_gap_eV": null}, "structure": {"cell": {"a": 6.852, "c": 5.877}, "sites": [["Sr", "2a", 0, 0, 0], ["La", "4h", 0.1739, 0.6739, 0.5], ["Pt", "2d", 0, 0.5, 0], ["O", "2b", 0, 0, 0.5], ["O", "8k", 0.3545, 0.8545, 0.242]], "relaxed_in": "r²SCAN", "starting_structure": "a calculated one from the Alexandria database"}, "ground_state": {"method": "r²SCAN", "program": "our DFT code", "energy_above_hull_meV_per_atom": 41, "magnetic_order": "none"}, "notes_on_the_results": {"notes": ["By its imaginary polar vibration the perfect crystal would distort at 0 K, and these numbers are for the undistorted form.", "The defect's levels aren't settled, since the perfect crystal itself gains by the distortion that the defect sets off.", "What follows is what came out all the same, and none of it is settled. Started from the distortion around one of the defect's states, the perfect supercell falls by 0.12 eV in PBEsol, and each state's energy may hold a gain of that kind. As the Fermi level rises through the gap, the defect's charge goes from 0 to −1, then −2, then −3. (0/−1) isn't settled: at a charge of 0, a further hole may well be held like the one before it, but this method can't show by how much. (−1/−2) isn't settled: at a charge of −1, a further hole may well be held like the one before it, but this method can't show by how much. (−2/−3) lies 0.62 eV above the valence-band top and 3.21 eV below the conduction-band bottom: its hole traps itself on a single Pt (one with 4 O neighbours). That comes from the closed shell's own orbital, counted from the band edge, which avoids the self-interaction that spreads such a carrier. This level moves with that edge, so HSE06's shift is no part of its depth. It isn't known whether the defect can turn positive.", "At a charge of −3, its 8 nearest O (at first 2.32 to 2.67 Å away) move by up to 0.2 Å outwards. At a charge of −2 the defect has the trapped hole. 60% of its orbital is on one Pt, with 22% in all on three O nearby. The Pt's 4 bonds to O, of 2.01 Å, shorten by 0.05 Å. Farther out, one O at 4.46 Å moves most, by 0.28 Å.", "At a charge of −1 it can rearrange, but the best such structure that was found misses being stable by 0.58 eV where it comes nearest: one O atom nearby moves 1.6 Å, and then has 1 O at 1.51 Å.", "Formation energy, not settled: −1.50 eV with the Fermi level in mid-gap (3.61 eV or less at the valence-band top and −7.24 eV at the conduction-band bottom), under the conditions of growth that favour the defect most, with a chemical potential, counted from the element at 0 K, of −7.02 eV for La, in equilibrium with elemental Pt, solid La₄PtO₇ (structure by analogy) and solid La₂Pt₂O₅ (structure by analogy). Under the conditions that favour it least, it costs 0.20 eV more. Where the energy is below zero, the defect would form until it had moved the Fermi level. These energies put the crystal 41 meV per atom above its competing phases of other formulas, so it is taken as level with them, which narrows the chemical potentials' range or fixes them.", "At a charge of −2 the defect can capture an electron from the conduction-band bottom, which frees 3.21 eV. Its luminescence isn't settled, since its levels aren't, so these numbers are only for information. The atoms then move, by 3.6 amu^½ Å in mass-weighted distance, and give 0.58 eV to phonons, so the emission peaks at 2.62 eV. Of that relaxation, 0.22 eV is the correction for the cell's size, mostly for the ions' polarisation beyond it. The motion and its forces are only those within the cell. By the forces that set off that motion, the phonons' mean energy is 74 meV, and so the Huang–Rhys factor is 7.9. That makes the band 0.49 eV wide at half its height in the cold, and 0.52 eV at 300 K. The two states' parabolas cross 3.0 eV up, which is the classical barrier to capture without light. Any error in HSE06's gap passes into these energies.", "At a charge of +1 at least one starting structure didn't settle, or rearranged the whole cell, and is left out. At a charge of −1 or above, the vacancy's holes can bond the anions around it in many ways. So further starting structures brought those anions together, or moved one towards the empty site. The most promising new structures, if any, were also relaxed in r²SCAN, and count where it finds them clearly lower. A still lower one isn't ruled out. Much of the conduction-band bottom lies on La, whose 4f levels r²SCAN misplaces, so the defect's levels are less sure than usual.", "These further numbers aren't settled. A state at a charge of 0 isn't counted, since this method can't put a further, loosely held hole on the same footing as the trapped first one. If it is counted, then by r²SCAN's own states, at +1, 0, −1 and −3, without the trapped one, (0/−3) lies 0.12 eV above the valence-band top, and the metastable (0/−1) lies 0.31 eV above the valence-band top."], "on_the_method": {"known_error": "This sort of defect wasn't checked systematically, but donors' levels deeper than 0.1 eV were 0.4 eV from measured ones on average, and anion vacancies' 0.6 eV; formation energies were 0.5 eV off for Schottky and Frenkel pairs, nearly all in halides, and a like calculation of neutral oxygen vacancies was 0.8 eV off."}}, "run_times": {"this_property": ["Our DFT code, r²SCAN single point (18 atoms, 36 k-points): 12 s on 4 vCPUs (Intel Xeon).", "Our DFT code, HSE06 single point with band energies (18 atoms, 36 k-points, bands at 3 k-points): 82 s on 16 vCPUs (AMD EPYC).", "Our DFT code, r²SCAN single point with band energies (18 atoms, 5×5×5 k-mesh, bands at 4 k-points): 23 s on 4 vCPUs (Intel Xeon).", "Our DFT code, r²SCAN DFPT Γ-point phonons, permittivity and Born charges with their ground state (18 atoms, 36 k-points, further k-points of its own for the field's response): 37 s on 16 vCPUs (AMD EPYC).", "pydefect, finite-size charge corrections, 38 runs: 2 to 4 s each on 4 vCPUs (AMD EPYC), summing to 98 s.", "Its runs, timed or not, include those on the perfect crystal, and any on an element, but not those behind its hull of competing phases."]}}